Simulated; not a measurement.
{"formula": "CdCO3", "space_group": "R-3c", "property": "the elastic constants, and the bulk, shear and Young's moduli", "method": {"name": "small strains, starting from the crystal as relaxed in revTPSS", "program": "VASP 6.6.1", "run_in": "revTPSS", "as_run": ["VASP strained the relaxed crystal, in revTPSS."], "by_quantity": ["bulk modulus: revTPSS, Hill's mean"], "in_general": "The cell is strained slightly along each independent direction, its atoms are relaxed, and the elastic constants are read from the stresses, in the ground state's own method and magnetic order. The moduli are Hill's means for a dense polycrystal at 0 K. They say how a perfect crystal gives at first, and nothing of when it yields or breaks. Our DFT code, VASP or ABINIT gives the forces and stresses, and our own scripts fit the constants to them. Outside our DFT code they also relax the atoms, and they correct VASP's stress for its cutoff."}, "notes": ["VASP strained the relaxed crystal, in revTPSS."], "values": {"bulk_modulus_in_GPa": 97, "shear_modulus_in_GPa": 33, "Young's_modulus_in_GPa": 89}, "structure": {"cell": {"a": 4.965, "c": 16.41}, "sites": [["Cd", "6b", 0, 0, 0], ["C", "6a", 0, 0, 0.25], ["O", "18e", 0.2607, 0, 0.25]], "relaxed_in": "revTPSS", "starting_structure": "a measured one from the Crystallography Open Database"}, "notes_on_the_results": {"notes": ["Elastic constants in GPa (atoms relaxed under strains of about 1%, x along a and y in the plane of a and b): C₁₁ = 176, C₁₂ = 92.1, C₁₃ = 73.3, C₃₃ = 96.9, C₄₄ = 32.9, C₁₄ = 13.4.", "A polycrystal, by Hill's mean: bulk modulus 96.6 GPa, shear modulus 32.9 GPa, Young's modulus 88.7 GPa, Poisson's ratio 0.35."]}, "run_times": {"this_calculation": ["The learned potential PET-OMat, finite-difference Hessian to precondition DFT's relaxation, 5 runs (10 atoms): 8 to 14 s each on 4 vCPUs (AMD EPYC), summing to 57 s.", "VASP, revTPSS relaxation in a fixed cell for the elastic constants, 5 runs (10 atoms, 196 k-points): from 76 s (1 step) to 3.5 min (4 steps) on 16 vCPUs, summing to 13 min.", "Together these used 3.4 vCPU-hours."]}}